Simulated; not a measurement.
{"formula": "Ca5Ag4Ge", "space_group": "P4/mmm", "property": "Bader charges", "method": {"name": "r²SCAN, with Bader's analysis of the density", "program": "our DFT code", "known_error": "In our tests on over 100 crystals, our DFT code's and VASP's mean charges of an element differed by 0.01 e in the median, and by about 0.3 e at most, in perchlorates, where our DFT code's match a calculation with all the electrons."}, "notes": ["Sites are numbered by element in the order of the structure's list, and are given only where an element's atoms differ by 0.05 e or more.", "A Bader charge is not an oxidation state: in a salt it's usually smaller, and in an alloy it also counts how the atoms share the space.", "Our own script averages the atoms' charges, and gives any maximum of the density on a bond between two like atoms of a non-metal or metalloid to those atoms.", "Electrons between the atoms, as in an electride, count as an atom's unless the density has a maximum there."], "values": {"mean_charges_e": {"Ca": 1.34, "Ag": -1.28, "Ge": -1.56}, "charges_of_unlike_sites_e": {"Ag1": -1.32, "Ag2": -1.25}, "mean_basin_volumes_Å3": {"Ca": 14.9, "Ag": 34.5, "Ge": 35.1}}, "structure": {"cell": {"a": 3.653, "c": 18.546}, "sites": [["Ca", "1a", 0, 0, 0], ["Ca", "2g", 0, 0, 0.2005], ["Ca", "2g", 0, 0, 0.4049], ["Ag", "2h", 0.5, 0.5, 0.0992], ["Ag", "2h", 0.5, 0.5, 0.3006], ["Ge", "1d", 0.5, 0.5, 0.5]], "relaxed_in": "r²SCAN", "starting_structure": "a calculated one from the Alexandria database"}, "ground_state": {"method": "r²SCAN", "program": "our DFT code", "energy_above_hull_meV_per_atom": 73, "magnetic_order": "none"}, "run_times": {"this_property": ["Our DFT code, r²SCAN single point with Bader charges (10 atoms, 392 k-points): 33 s on 4 vCPUs (AMD EPYC)."]}}